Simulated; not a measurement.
{"formula": "Th2Cd3Pb3", "space_group": "Pmmm", "property": "electric field gradients and quadrupole couplings", "method": {"name": "r²SCAN", "program": "dft", "known_error": "In our tests on 74 crystals, 83 quadrupole couplings of various elements lay typically 10% from the measured ones, and within 25% four times in five, though small ones can be far off."}, "notes": ["The gradients are for atoms at rest. Vzz is the tensor's principal value of largest size. A coupling is the size of eQVzz/h, for the isotope's tabulated quadrupole moment Q (Stone, IAEA, INDC(NDS)-0833, 2021). A site's number counts its element's sites in the structure's order.", "Spin–orbit coupling is left out, which can move the gradients at and beside Th and Pb. In our tests it moved some heavy elements' by next to nothing, and Bi's in Bi₂Se₃ by over half."], "caution": "Some of these results are doubtful; see the notes after them.", "structure": {"cell": {"a": 4.763, "b": 4.926, "c": 9.274}, "sites": [["Th", "2q", 0, 0, 0.2534], ["Cd", "1e", 0, 0.5, 0], ["Cd", "2t", 0.5, 0.5, 0.2345], ["Pb", "1b", 0.5, 0, 0], ["Pb", "1d", 0.5, 0, 0.5], ["Pb", "1g", 0, 0.5, 0.5]], "relaxed_in": "r²SCAN", "starting_structure": "a calculated one from the Alexandria database"}, "values": {"sites": {"Th": {"Vzz_1e21_V_per_m2": 2.0, "asymmetry": 0.13, "Vzz_axis": "along b", "isotope": "229Th", "quadrupole_coupling_size_MHz": 151, "highest_NQR_line_MHz": 45.0}, "Cd1": {"Vzz_1e21_V_per_m2": -8.09, "asymmetry": 0.53}, "Cd2": {"Vzz_1e21_V_per_m2": 7.12, "asymmetry": 0.37}, "Pb1": {"Vzz_1e21_V_per_m2": 58.2, "asymmetry": 0.02}, "Pb2": {"Vzz_1e21_V_per_m2": 62.6, "asymmetry": 0.3}, "Pb3": {"Vzz_1e21_V_per_m2": 49.5, "asymmetry": 0.27}}}, "ground_state": {"method": "r²SCAN", "program": "dft", "energy_above_hull_meV_per_atom": 15, "magnetic_order": "none"}, "notes_on_the_results": {"notes": ["At Th, a coarser mesh of k-points changes the gradient by 16%.", "At Cd1, Cd2, Pb1, Pb2 and Pb3, a coarser mesh of k-points may change the gradient by up to a quarter, or by 0.04 × 10²¹ V/m² where it is small.", "We haven't compared a gradient at Th, Pb1, Pb2 and Pb3 with measurement, so the known error doesn't cover it."]}, "run_times": {"this_property": ["r²SCAN single point with electric field gradients, 2 runs (8 atoms): 28 s (1,872 k-points) and 70 s (900 k-points) on 16 vCPUs (Intel Xeon)."]}}